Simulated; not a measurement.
{"formula": "Au", "space_group": "Fm-3m", "property": "sound speeds, the Debye temperature, and rough estimates of the thermal conductivity", "method": {"name": "Christoffel's equation for sound, starting from the crystal as relaxed in r²SCAN+D4", "program": "dft", "run_in": "r²SCAN+D4", "by_quantity": ["Debye temperature, longitudinal speed of sound, transverse speed of sound: r²SCAN+D4, from the elastic constants"], "in_general": "The elastic constants, from strained cells in the ground state's own method, give the speeds and the Debye temperature. Cahill's model gives the conductivity of a glass, and Slack's formula a rough one for the crystal, with no scattering calculated and the anharmonicity guessed from Poisson's ratio. In our test on 51 measured crystals, with r²SCAN's elastic constants, Slack's was typically off by a factor of 2.6, either way. The ground state's own program gives the stresses. Our own scripts fit the elastic constants to them, and apply the published formulas."}, "values": {"longitudinal_sound_speed_of_a_polycrystal_in_km/s": 3.17, "shear_sound_speed_of_a_polycrystal_in_km/s": 1.04, "Debye_mean_of_the_sound_speeds_in_km/s": 1.18, "highest_sound_speed_in_any_direction_in_km/s": 3.27, "lowest_sound_speed_in_any_direction_in_km/s": 0.79, "acoustic_impedance_of_a_polycrystal_in_MRayl": 59.8, "Debye_temperature_from_the_elastic_constants_in_K": 135, "least_lattice_thermal_conductivity_at_300_K_by_Cahill's_model_in_W/(m_K)": 0.42, "lattice_thermal_conductivity_at_300_K_by_Slack's_formula_in_W/(m_K)": null}, "structure": {"cell": {"a": 4.109}, "sites": [["Au", "4a", 0, 0, 0]], "relaxed_in": "r²SCAN+D4", "starting_structure": "a measured one from the Crystallography Open Database"}, "notes_on_the_results": {"notes": ["Sound, from the elastic constants by the DFT code's r²SCAN+D4: in a polycrystal 3.17 km/s lengthwise and 1.04 in shear, from a bulk modulus of 162 GPa, a shear modulus of 20.4 GPa and a density of 18.86 g/cm³. Its acoustic impedance is 59.8 MRayl.", "The three waves' speeds in km/s are 3.07, 1.25 and 1.25 along a. Over all directions they range from 0.79 to 3.27.", "Debye temperature: 135 K, from a mean speed of 1.18 km/s, which is over the single crystal's directions and weights the slowest waves most.", "Cahill's model gives 0.42 W/(m K) at 300 K for the conductivity that its lattice would have as a glass, which is roughly the least that it could have.", "In r²SCAN+D4 it is a metal, whose electrons carry and scatter heat, so Slack's estimate is left out.", "A scan of these strained cells with the program dftd4 found no sharp step in D4."]}, "run_times": {"this_calculation": ["r²SCAN+D4 relaxation in a fixed cell for the elastic constants, 2 runs (1 atom, 28×28×28 k-mesh, 1 step): 12 to 13 s each on 16 vCPUs (AMD EPYC).", "r²SCAN+D4 relaxation in a fixed cell for the elastic constants (1 atom, 28×28×28 k-mesh, 1 step): 5 s on 4 vCPUs (AMD EPYC).", "dftd4, D4 dispersion coefficients under strain (1 atom): 1 s on 4 vCPUs (AMD EPYC).", "Together these used 7.1 vCPU-minutes."]}}